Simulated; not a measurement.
{"formula": "MnP5O15", "space_group": "P2_1/m", "property": "electric field gradients and quadrupole couplings", "method": {"name": "r²SCAN+U+rVV10 (U = 1.7 eV on Mn)", "program": "dft", "known_error": "In our tests on 74 crystals, none a known magnet or with a U, 83 quadrupole couplings lay typically 10% from the measured ones, but small ones can be far off, and in four salts with nearly degenerate d orbitals Fe's Mössbauer splittings were mostly 1.6 to 3 times too large."}, "notes": ["The gradients are for atoms at rest. Vzz is the tensor's principal value of largest size. A coupling is the size of eQVzz/h, for the isotope's tabulated quadrupole moment Q (Stone, IAEA, INDC(NDS)-0833, 2021). A site's number counts its element's sites in the structure's order.", "The gradients are those of the magnetic state, whose order, uneven filling of the orbitals or slight distortion can give a site a gradient or an asymmetry that the structure's symmetry forbids. Where it makes a site's atoms differ, the largest is given. An NQR line leaves out the hyperfine field of that order, which would split it.", "The remaining notes are on the crystal's structure and ground state.", "In our tests on oxides, the gap in r²SCAN with a U missed measured ones by 0.5 eV on average, and was about as often too wide as too narrow.", "r²SCAN+U+rVV10 can choose the wrong magnetic order, or give one to a crystal that really has none."], "caution": "Some of these results are doubtful; see the notes after them.", "values": {"sites": {"Mn": {"Vzz_1e21_V_per_m2": -4.8, "asymmetry": 0.11, "Vzz_axis": "towards a neighbouring O", "isotope": "55Mn", "quadrupole_coupling_size_MHz": 38.3, "highest_NQR_line_MHz": 11.5}, "P1": {"Vzz_1e21_V_per_m2": -4.69, "asymmetry": 0.9}, "P2": {"Vzz_1e21_V_per_m2": -9.09, "asymmetry": 0.64}, "P3": {"Vzz_1e21_V_per_m2": -4.42, "asymmetry": 0.84}, "O1": {"Vzz_1e21_V_per_m2": -12.0, "asymmetry": 0.79, "isotope": "17O", "quadrupole_coupling_size_MHz": 7.46, "highest_NQR_line_MHz": 2.04}, "O2": {"Vzz_1e21_V_per_m2": 14.2, "asymmetry": 0.4, "isotope": "17O", "quadrupole_coupling_size_MHz": 8.78, "highest_NQR_line_MHz": 2.56}, "O3": {"Vzz_1e21_V_per_m2": -13.3, "asymmetry": 0.83, "isotope": "17O", "quadrupole_coupling_size_MHz": 8.25, "highest_NQR_line_MHz": 2.25}, "O4": {"Vzz_1e21_V_per_m2": 11.8, "asymmetry": 0.46, "isotope": "17O", "quadrupole_coupling_size_MHz": 7.31, "highest_NQR_line_MHz": 2.11}, "O5": {"Vzz_1e21_V_per_m2": 13.7, "asymmetry": 0.5, "isotope": "17O", "quadrupole_coupling_size_MHz": 8.5, "highest_NQR_line_MHz": 2.44}, "O6": {"Vzz_1e21_V_per_m2": 10.3, "asymmetry": 0.65, "isotope": "17O", "quadrupole_coupling_size_MHz": 6.35, "highest_NQR_line_MHz": 1.78}, "O7": {"Vzz_1e21_V_per_m2": 6.89, "asymmetry": 0.05, "isotope": "17O", "quadrupole_coupling_size_MHz": 4.26, "highest_NQR_line_MHz": 1.28}, "O8": {"Vzz_1e21_V_per_m2": 10.9, "asymmetry": 0.41, "isotope": "17O", "quadrupole_coupling_size_MHz": 6.73, "highest_NQR_line_MHz": 1.96}, "O9": {"Vzz_1e21_V_per_m2": 13.2, "asymmetry": 0.43, "isotope": "17O", "quadrupole_coupling_size_MHz": 8.17, "highest_NQR_line_MHz": 2.37}}}, "structure": {"cell": {"a": 4.934, "b": 13.309, "c": 8.734, "beta": 102.53}, "sites": [["Mn", "2a", 0, 0, 0], ["P", "2e", 0.0255, 0.25, 0.4915], ["P", "4f", 0.1521, 0.0705, 0.682], ["P", "4f", 0.5007, 0.1398, 0.9794], ["O", "2e", 0.3158, 0.25, 0.465], ["O", "2e", 0.4463, 0.25, 0.0329], ["O", "2e", 0.8376, 0.25, 0.3312], ["O", "4f", -0.0229, 0.0263, 0.7898], ["O", "4f", 0.038, 0.6599, 0.4034], ["O", "4f", 0.1899, 0.623, -0.0193], ["O", "4f", 0.2837, 0.0064, 0.5859], ["O", "4f", 0.3388, 0.0697, 0.062], ["O", "4f", 0.3891, 0.1397, 0.799]], "relaxed_in": "r²SCAN+U+rVV10 (U = 1.7 eV on Mn)", "starting_structure": "a calculated one from the Alexandria database"}, "ground_state": {"method": "r²SCAN+U+rVV10", "program": "dft", "energy_above_hull_meV_per_atom": 107, "magnetic_order": "ferromagnetic", "kind_of_order_is_decided_in_this_method": false}, "notes_on_the_results": {"notes": ["Among the atoms of Mn, Vzz lies along 2 different directions.", "By Löwdin's projections, Mn's d orbitals hold 4.87 electrons, and dxy + dx²−y² − (dxz + dyz)/2 − dz² is −0.08, with z along the axis of Vzz. These counts move charge from anions to cations, so they compare only between sites with like neighbours, and to about 0.03 electron. A positive imbalance makes Vzz more positive, but uneven p orbitals, which aren't counted, often outweigh it.", "Where the asymmetry is near 1, Vzz's sign and axis say little.", "The remaining notes are on the crystal's structure and ground state.", "The crystal's relaxation moved far from the starting structure.", "The magnetic order is undecided, since the lowest states are too close to rank with confidence."]}, "run_times": {"this_property": ["r²SCAN+U+rVV10 single point with electric field gradients (42 atoms, 80 k-points, spin-polarised): 84 s on 16 vCPUs (AMD EPYC).", "r²SCAN+U+rVV10 single point (42 atoms, 80 k-points, spin-polarised): 97 s on 16 vCPUs (Intel Xeon).", "Together these used 48 vCPU-minutes."]}}